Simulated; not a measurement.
{"formula": "PdCu3Zn4", "space_group": "I4/mmm", "property": "plasma frequency and Fermi velocity", "method": {"name": "r²SCAN", "program": "The DFT code and BoltzTraP2 26.3.1", "known_error": "In our tests on 28 metals, its plasma frequencies missed the measured ones by 13% in the median and were mostly too high, most of all in the magnets Fe and FeSn, at 1.7 and 2.6 times the measured."}, "notes": ["BoltzTraP2 interpolated the bands from 1183 irreducible k-points. The sums over the Fermi surface are at 300 K, without spin–orbit coupling. The plasma frequency is Drude's, unscreened. All electrons are taken to have one mean free path λ, which isn't calculated. Correlations that make electrons heavier are left out."], "structure": {"cell": {"a": 3.916, "c": 13.442}, "sites": [["Pd", "2a", 0, 0, 0], ["Cu", "2b", 0, 0, 0.5], ["Cu", "4e", 0, 0, 0.2477], ["Zn", "8g", 0, 0.5, 0.1284]], "relaxed_in": "r²SCAN", "starting_structure": "a calculated one from the Alexandria database"}, "values": {"plasma_frequency_eV": 7.61, "rms_fermi_velocity_1e5_m_per_s": 10.7, "resistivity_times_mean_free_path_1e-16_ohm_m2": 9.35, "lowest_plasma_frequency_eV": 6.45, "highest_plasma_frequency_eV": 8.13, "resistivity_times_mean_free_path_along_best_axis_1e-16_ohm_m2": 8.17, "resistivity_times_mean_free_path_along_worst_axis_1e-16_ohm_m2": 13.1}, "ground_state": {"method": "r²SCAN", "program": "dft", "energy_above_hull_meV_per_atom": 11, "magnetic_order": "none"}, "notes_on_the_results": {"notes": ["The plasma frequency is 8.13 eV in the ab plane and 6.45 along c, with a root mean square of 7.61. On their own k-mesh, these sums have 0.25 states per eV and atom at the Fermi level.", "The resistivity times λ is 8.17 × 10⁻¹⁶ Ω m² in the ab plane and 13.1 along c, with a harmonic mean of 9.35."]}, "run_times": {"this_property": ["r²SCAN single point with band energies, 2 runs (8 atoms, 400 k-points): 13 s (bands at 87 k-points) and 19 s (bands at 180 k-points) on 4 vCPUs (AMD EPYC).", "r²SCAN single point with band energies, 5 runs (8 atoms, 400 k-points): from 11 s (bands at 320 k-points) to 18 s (bands at 1,183 k-points) on 16 vCPUs (AMD EPYC), summing to 65 s.", "BoltzTraP2, band interpolation and Boltzmann transport, 4 runs (8 atoms, 5 bands): from 13 s (87 irreducible k-points) to 19 s (525 irreducible k-points) on 4 vCPUs (Intel Xeon), summing to 63 s.", "Together these used 24 vCPU-minutes."]}}